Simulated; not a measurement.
{"formula": "Pb4Zn2Si3O11(SO4)", "space_group": "P2_1", "property": "electric field gradients and quadrupole couplings", "method": {"name": "r²SCAN", "program": "dft", "known_error": "In our tests on 74 crystals, 83 quadrupole couplings of various elements lay typically 10% from the measured ones, and within 25% four times in five, though small ones can be far off."}, "notes": ["The gradients are for atoms at rest. Vzz is the tensor's principal value of largest size. A coupling is the size of eQVzz/h, for the isotope's tabulated quadrupole moment Q (Stone, IAEA, INDC(NDS)-0833, 2021). A site's number counts its element's sites in the structure's order.", "Spin–orbit coupling is left out, which can move the gradients at and beside Pb. In our tests it moved some heavy elements' by next to nothing, and Bi's in Bi₂Se₃ by over half.", "We haven't compared a gradient at Pb1, Pb2, Pb3 and Pb4 with measurement, so the known error doesn't cover it.", "The remaining notes are on the crystal's structure and ground state.", "The gap in r²SCAN is typically 20 to 30% too narrow, by our tests.", "With spin–orbit coupling a gap in r²SCAN is usually too narrow, so it needn't be nearer the real one than the gap without."], "caution": "Some of these results are doubtful; see the notes after them.", "values": {"sites": {"Pb1": {"Vzz_1e21_V_per_m2": -13.1, "asymmetry": 0.88}, "Pb2": {"Vzz_1e21_V_per_m2": -35.1, "asymmetry": 0.73}, "Pb3": {"Vzz_1e21_V_per_m2": 13.9, "asymmetry": 0.85}, "Pb4": {"Vzz_1e21_V_per_m2": -10.5, "asymmetry": 0.79}, "Zn1": {"Vzz_1e21_V_per_m2": 3.46, "asymmetry": 0.29, "Vzz_axis": "at 82° to its shortest bond (to O)", "isotope": "67Zn", "quadrupole_coupling_size_MHz": 10.2, "highest_NQR_line_MHz": 3.02}, "Zn2": {"Vzz_1e21_V_per_m2": 4.86, "asymmetry": 0.74, "Vzz_axis": "at 83° to its shortest bond (to O)", "isotope": "67Zn", "quadrupole_coupling_size_MHz": 14.3, "highest_NQR_line_MHz": 3.96}, "Si1": {"Vzz_1e21_V_per_m2": 2.57, "asymmetry": 0.63}, "Si2": {"Vzz_1e21_V_per_m2": 2.69, "asymmetry": 0.57}, "Si3": {"Vzz_1e21_V_per_m2": 0.9, "asymmetry": 0.91}, "S": {"Vzz_1e21_V_per_m2": -1.39, "asymmetry": 0.45, "isotope": "33S", "quadrupole_coupling_size_MHz": 2.33, "highest_NQR_line_MHz": 1.2}, "O1": {"Vzz_1e21_V_per_m2": 7.36, "asymmetry": 0.26, "isotope": "17O", "quadrupole_coupling_size_MHz": 4.56, "highest_NQR_line_MHz": 1.35}, "O2": {"Vzz_1e21_V_per_m2": 4.99, "asymmetry": 0.65, "isotope": "17O", "quadrupole_coupling_size_MHz": 3.09, "highest_NQR_line_MHz": 0.865}, "O3": {"Vzz_1e21_V_per_m2": 3.46, "asymmetry": 0.86, "isotope": "17O", "quadrupole_coupling_size_MHz": 2.14, "highest_NQR_line_MHz": 0.579}, "O4": {"Vzz_1e21_V_per_m2": -6.49, "asymmetry": 0.4, "isotope": "17O", "quadrupole_coupling_size_MHz": 4.02, "highest_NQR_line_MHz": 1.17}, "O5": {"Vzz_1e21_V_per_m2": -5.23, "asymmetry": 0.91, "isotope": "17O", "quadrupole_coupling_size_MHz": 3.23, "highest_NQR_line_MHz": 0.869}, "O6": {"Vzz_1e21_V_per_m2": -4.18, "asymmetry": 0.86, "isotope": "17O", "quadrupole_coupling_size_MHz": 2.59, "highest_NQR_line_MHz": 0.7}, "O7": {"Vzz_1e21_V_per_m2": -3.98, "asymmetry": 0.85, "isotope": "17O", "quadrupole_coupling_size_MHz": 2.47, "highest_NQR_line_MHz": 0.668}, "O8": {"Vzz_1e21_V_per_m2": 12.6, "asymmetry": 0.06, "isotope": "17O", "quadrupole_coupling_size_MHz": 7.8, "highest_NQR_line_MHz": 2.34}, "O9": {"Vzz_1e21_V_per_m2": 12.8, "asymmetry": 0.05, "isotope": "17O", "quadrupole_coupling_size_MHz": 7.94, "highest_NQR_line_MHz": 2.38}, "O10": {"Vzz_1e21_V_per_m2": -4.95, "asymmetry": 0.71, "isotope": "17O", "quadrupole_coupling_size_MHz": 3.07, "highest_NQR_line_MHz": 0.85}, "O11": {"Vzz_1e21_V_per_m2": -6.09, "asymmetry": 0.52, "isotope": "17O", "quadrupole_coupling_size_MHz": 3.77, "highest_NQR_line_MHz": 1.08}, "O12": {"Vzz_1e21_V_per_m2": 13.1, "asymmetry": 0.06, "isotope": "17O", "quadrupole_coupling_size_MHz": 8.11, "highest_NQR_line_MHz": 2.43}, "O13": {"Vzz_1e21_V_per_m2": 4.98, "asymmetry": 0.82, "isotope": "17O", "quadrupole_coupling_size_MHz": 3.08, "highest_NQR_line_MHz": 0.839}, "O14": {"Vzz_1e21_V_per_m2": 5.27, "asymmetry": 1.0, "isotope": "17O", "quadrupole_coupling_size_MHz": 3.26, "highest_NQR_line_MHz": 0.863}, "O15": {"Vzz_1e21_V_per_m2": 13.0, "asymmetry": 0.07, "isotope": "17O", "quadrupole_coupling_size_MHz": 8.08, "highest_NQR_line_MHz": 2.42}}}, "structure": {"cell": {"a": 11.342, "b": 5.259, "c": 12.631, "beta": 108.06}, "sites": [["Pb", "2a", 0.0434, 0, 0.386], ["Pb", "2a", 0.2335, 0.3416, 0.9378], ["Pb", "2a", 0.3161, 0.47, 0.6285], ["Pb", "2a", 0.3483, 0.4561, 0.2832], ["Zn", "2a", 0.1398, 0.9343, 0.1127], ["Zn", "2a", 0.4199, 0.9618, 0.8534], ["Si", "2a", 0.0148, 0.4361, 0.1551], ["Si", "2a", 0.1386, 0.0122, 0.6837], ["Si", "2a", 0.4232, 0.9726, 0.1244], ["S", "2a", 0.3525, 0.9422, 0.468], ["O", "2a", 0.0216, 0.0449, 0.7355], ["O", "2a", 0.0288, 0.1318, 0.1688], ["O", "2a", 0.097, 0.1861, 0.5718], ["O", "2a", 0.1008, 0.0239, 0.9527], ["O", "2a", 0.1426, 0.5759, 0.1531], ["O", "2a", 0.1552, 0.7158, 0.6605], ["O", "2a", 0.2608, 0.1399, 0.7734], ["O", "2a", 0.2631, 0.7261, 0.4299], ["O", "2a", 0.283, 0.1829, 0.4304], ["O", "2a", 0.3072, 0.0866, 0.1616], ["O", "2a", 0.3872, 0.0405, 0.9919], ["O", "2a", 0.3962, 0.9358, 0.5921], ["O", "2a", 0.4383, 0.6691, 0.1495], ["O", "2a", 0.4487, 0.6234, 0.8102], ["O", "2a", 0.4542, 0.9185, 0.4203]], "relaxed_in": "r²SCAN", "starting_structure": "a measured one from the Crystallography Open Database"}, "ground_state": {"method": "r²SCAN", "program": "dft", "energy_above_hull_meV_per_atom": 0, "magnetic_order": "none"}, "notes_on_the_results": {"notes": ["Where the asymmetry is near 1, Vzz's sign and axis say little.", "The remaining notes are on the crystal's structure and ground state.", "The ground state's band edges weren't searched for again with spin–orbit coupling, so its gap with that may be too wide."]}, "run_times": {"this_property": ["r²SCAN single point with electric field gradients (50 atoms, 60 k-points): 51 s on 16 vCPUs (AMD EPYC)."]}}